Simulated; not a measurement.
{"formula": "Sc2Ir5SiB2", "space_group": "P4/mbm", "property": "orbital make-up of the electronic states", "method": {"name": "r²SCAN, with Löwdin's projections of the states", "program": "our DFT code", "known_error": "In our tests on 61 crystals, our DFT code and VASP agreed within 0.05 eV on a centre and 1 point on a share nine times in ten, but another choice of orbitals often changes a share by 10 to 60% of itself, and typically moves a centre by 0.1 eV, or by 0.3 for an early metal's d and 0.7 for a metal's p."}, "notes": ["Our DFT code projects the states on free atoms' orbitals, made orthogonal by Löwdin's method, and our own script averages over energy, so counts and shares are approximate.", "A shell's centre is the mean energy of the middle 80% of its filled states, over all its element's atoms, and its marks are the means around their 10% and 90% points. Its count includes its share of the bonds, so a formally empty shell has one too.", "Energies are from the Fermi level, and states are counted down to −12 eV, or −17 for Sc 3d, Si 3p and B 2p. A shell may have gaps between its marks, so its centre is a mean and needn't be a level. Weight in a distant band can pull a mark far out, and the centre too.", "Densities of states are of both spins, and are converged to about 5%, except beside narrow peaks and in dips. Those at the Fermi level are averaged over about 0.1 eV, so beside a steep edge they take in its tail.", "The rest of the states lies in shells that aren't named, such as most elements' outer s, or in no orbital, as between the atoms. Most metals' empty p shells aren't projected on, so their neighbours' counts and shares take in part of that weight.", "The d shell of Sc is wide enough to take in part of the neighbours' states, so its weight in the filled states and at the Fermi level can be too high.", "These states are calculated without spin–orbit coupling, which would split Ir 5d."], "values": {"filled_shells": {"Sc 3d": {"electrons_per_atom": 1.9, "centre_eV": -3.5, "lower_mark_eV": -7.2, "upper_mark_eV": -1.0}, "Ir 5d": {"electrons_per_atom": 7.9, "centre_eV": -4.01, "lower_mark_eV": -6.9, "upper_mark_eV": -1.7}, "Si 3p": {"electrons_per_atom": 2.9, "centre_eV": -5.32, "lower_mark_eV": -8.4, "upper_mark_eV": -2.1}, "B 2p": {"electrons_per_atom": 2.6, "centre_eV": -5.57, "lower_mark_eV": -8.1, "upper_mark_eV": -2.1}}, "states_at_the_fermi_level_per_eV_per_atom": 0.24, "mean_states_per_eV_per_atom_in_ranges_from_the_fermi_level": {"−1.5 to 0 eV": 0.27, "−0.3 to 0 eV": 0.22, "0 to 0.3 eV": 0.23, "0 to 1.5 eV": 0.49}, "shares_at_the_fermi_level_percent": {"Ir 5d": 62, "Sc 3d": 10, "B 2p": 6, "Si 3p": 5, "the rest": 18}, "states_at_the_fermi_level_per_eV_per_atom_of_its_element": {"Sc 3d": 0.11, "Ir 5d": 0.29, "Si 3p": 0.11, "B 2p": 0.076}}, "structure": {"cell": {"a": 9.187, "c": 3.108}, "sites": [["Sc", "4g", 0.1753, 0.6753, 0], ["Ir", "2c", 0, 0.5, 0.5], ["Ir", "8j", 0.0704, 0.2123, 0.5], ["Si", "2a", 0, 0, 0], ["B", "4g", 0.3761, 0.8761, 0]], "relaxed_in": "r²SCAN", "starting_structure": "a measured one from the Crystallography Open Database"}, "ground_state": {"method": "r²SCAN", "program": "our DFT code", "energy_above_hull_meV_per_atom": 0, "magnetic_order": "none"}, "notes_on_the_results": {"notes": ["Within 1.5 eV of the Fermi level the density of states, per eV and atom and averaged over about 0.1 eV, is highest (0.80) at +1.45 eV. Within 1.5 eV of the Fermi level it is lowest (0.14) at −0.45 eV."]}, "run_times": {"this_property": ["Our DFT code, r²SCAN single point with density of states (20 atoms, 176 k-points, 1,029-point k-mesh for the density of states): 32 s on 16 vCPUs (AMD EPYC)."]}}